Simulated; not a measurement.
{"formula": "SrZn(OH)4·H2O", "space_group": "P-1", "property": "a calculation that gave no result", "of": {"calculation": "a search for hops in a learned potential", "settings": {"ion": "H", "by": "vacancy", "charge": 1}}, "method": {"name": "a search for hops in a learned potential, for the crystal as relaxed in r²SCAN", "program": "UPET 0.3.1, and the DFT code"}, "notes": ["The remaining notes are on the crystal's structure and ground state.", "The gap in r²SCAN is typically 20 to 30% too narrow, by our tests."], "structure": {"cell": {"a": 6.166, "b": 6.324, "c": 7.764, "alpha": 74.98, "beta": 65.69, "gamma": 71.86}, "sites": [["Sr", "2i", 0.058, 0.4071, 0.2523], ["Zn", "2i", 0.4049, 0.7608, 0.23], ["O", "2i", 0.1771, 0.7861, 0.106], ["O", "2i", 0.1829, 0.8961, 0.7098], ["O", "2i", 0.247, 0.3256, 0.9091], ["O", "2i", 0.2805, 0.5144, 0.4307], ["O", "2i", 0.3341, 0.0324, 0.3393], ["H", "2i", 0.0511, 0.017, 0.7782], ["H", "2i", 0.1813, 0.1985, 0.9255], ["H", "2i", 0.236, 0.8129, 0.9682], ["H", "2i", 0.234, 0.9575, 0.5692], ["H", "2i", 0.4194, 0.3987, 0.4448], ["H", "2i", 0.49, 0.0598, 0.3182]], "relaxed_in": "r²SCAN", "starting_structure": "a calculated one from the Materials Project"}, "ground_state": {"method": "r²SCAN", "program": "dft", "energy_above_hull_meV_per_atom": 0, "magnetic_order": "none"}, "notes_on_the_results": {"notes": ["No barrier is given for H⁺ by vacancies, since the search in the learned potential failed to reach the saddle of a hop that may decide the barrier, and a second search, in PET-OMat, gave no sound path either. So DFT had no sound path to calculate. The search ran in the learned potential PET-MAD, in a supercell of 104 atoms that repeats every 10.0 Å, with the crystal's lattice held. The vacancy and its saddles were then relaxed again in a cell of 312 atoms (14.6 Å), whose energies are given. The potential has no notion of charge. The vacancy is lowest at H6. It is 0.03 eV higher at H1; 0.05 eV higher at H3; 0.05 eV higher at H4; and 0.13 eV higher when split, with one H between two empty sites, H4 and H6, that lie 2.18 Å apart (that H has 1 O at 1.00 Å and 1 H at 1.60 Å). Energies are counted from the vacancy's lowest form. The vacancy's lowest hops are one from H6 to H4, of 2.04 Å, with its saddle at 0.13 eV; one from H6 to the split form on H4/H6, of 1.47 Å, at 0.18 eV; one from H1 to H3, of 2.28 Å, at 0.20 eV; one from H4 to the split form on H4/H6, of 0.85 Å, at 0.23 eV; one from H6 to H1, of 2.53 Å, at 0.25 eV. Of 64 candidate hops, 40 were followed to a saddle. The search dropped 3 of the 64 beforehand, for lying over about 5 eV halfway or for sliding to another resting place. As the potential relaxes them, without DFT, the hops that it followed to a saddle cross the crystal along [1 0 −1] at 0.26 eV, which is at best an upper limit. That figure doesn't count as a value. Halfway along, and roughly relaxed by the potential in the smaller cell, 3 hops whose saddles weren't reached lie at 0.14 eV, 0.22 eV and 0.32 eV. The search broke down there, so that is no result. 2 of their bands had their highest images at 7.49 eV and 24.98 eV when given up, which is no result either. The search was then repeated with PET-OMat as the potential. As the potential relaxes them, without DFT, the hops that it followed to a saddle cross the crystal along [1 0 −1] at 0.66 eV, which is at best an upper limit. That figure doesn't count as a value. Halfway along, and roughly relaxed by the potential in the smaller cell, 3 hops whose saddles weren't reached lie at 0.11 eV (though its saddle is probably over 0.15), 0.16 eV and 0.67 eV. The search broke down there, so that is no result. One of their bands had its highest image at 0.96 eV when given up, which is no result either. Every barrier, place, length and energy here, but the perfect crystal's, comes from structures that the learned potential relaxed and DFT didn't. Fixed settings of the search for hops, unless a run says otherwise: BFGS relaxes the defect's forms to 0.015 eV/Å or for 150 steps, whichever comes first. Each hop is first relaxed halfway along, in up to 5 of the roomiest ways past the atoms in between. Only hops that may bear on a barrier, and a few more, get a band, by one of those ways. Another way gets one only if its middle lies below that band's top, so a lower way can be missed. A band starts with 5 to 9 images between its ends, and has springs of 1 eV/Å² and the improved tangent. FIRE moves it to 0.3 eV/Å or for 25 steps, and then, with its top image climbing and looser limits for the others, to 0.04 eV/Å or for 80 steps. A band that passes a resting place is split there. A top image that hasn't settled is then moved on its own, by BFGS. A hop is given up if its ends relax to other places, if over 0.12 eV/Å is left on its top image, or if an atom jumps over 2.2 Å between images. In a larger cell BFGS relaxes each form and saddle to 0.01 eV/Å or for 110 steps, with a saddle kept from moving along its unstable mode, or along its band if none is found. It counts as lost there if its fastest atom's distance to one of its 4 nearest neighbours changes by over 0.3 Å. Any band still running 120 minutes into the search is stopped, and so is any relaxation at 180 minutes. Fixed settings of the denser bands in PET-MAD: up to 12 hops that still have no saddle, and may decide the easiest path or the barrier that was asked for, get such bands from two starts, and keep the lower. Those have 7 to 35 images between their ends, whatever number the run has set, and springs of 5 eV/Å². FIRE moves them whole for up to 250 steps, and only then do their top images climb, by BFGS. They are given up 220 minutes into the search, and in this potential the search's other two limits on time are 180 minutes longer than usual. Within one search, any second potential only recalculates the energies, with no atom moved, and its figures aren't given here."]}, "run_times": {"this_calculation": ["The learned potential PET-MAD, relaxations and nudged elastic bands for a vacancy's hops, then single points of the smaller cell in PET-OMat (103 atoms, at least 40 paths, minima and saddles relaxed again with 311 atoms): 5.3 h on 16 vCPUs (AMD EPYC).", "The learned potential PET-OMat, relaxations and nudged elastic bands for a vacancy's hops, then single points of the smaller cell in PET-MAD (103 atoms, at least 34 paths, minima and saddles relaxed again with 311 atoms): 4.5 h on 16 vCPUs (AMD EPYC).", "Together these used 157 vCPU-hours."]}}